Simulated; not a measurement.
{"formula": "Ca2Cu5Au12", "space_group": "R-3m", "property": "relaxed structure and formation energy", "method": {"name": "r²SCAN", "program": "our DFT code", "known_error": "On alloys and other crystals with few anions or none in our tests, it missed measured formation enthalpies by 0.05 eV per atom and volumes by 1.5% on average. Its competing phases and elements may have used any of our builds. Put on one zero, their energies agreed within 0.13 meV per atom in nine of ten, but about one magnetic run in fifty ended in another state."}, "notes": ["A learned potential took the relaxation's first steps, and DFT finished it. No distortion of lower symmetry was looked for, except any that an order of spins or orbitals brings, so the crystal may be unstable against one.", "The values with spin–orbit coupling rest on a further run, with no atom moved. All the others leave it out. In our tests on six compounds, our DFT code and VASP differed by 0.01 eV per atom on average in the coupling's effect on the formation energy.", "The hull is built from a list of measured and predicted phases of these elements, in the same method. Most of those were relaxed by a learned potential and then loosely by DFT, which in a few left the potential's cell as it was.", "In our tests the cohesive energies of 22 transition metals missed by 0.4 eV per atom on average, and a compound carries its elements' errors in proportion.", "The states at the Fermi level are averaged over about 0.1 eV.", "A label such as Cu1 counts that element's sites, in the structure's order.", "The formation energy is relative to fcc Ca, fcc Cu and fcc Au.", "Our list of phases has no other structure of this formula, so none was compared."], "values": {"formation_energy_eV_per_atom": -0.263, "energy_above_hull_meV_per_atom": 44, "cohesive_energy_eV_per_atom": 3.67, "band_gap_eV": 0.0, "states_at_fermi_level_per_eV_per_atom": 0.3, "unenhanced_sommerfeld_coefficient_mJ_per_K2_per_mol_of_atoms": 0.7, "density_g_per_cm3": 13.55, "volume_Å3_per_atom": 17.82, "magnetic_order": "none", "formation_energy_with_spin_orbit_eV_per_atom": -0.274, "band_gap_with_spin_orbit_eV": 0.0, "states_at_fermi_level_with_spin_orbit_per_eV_per_atom": 0.3, "dimensions_of_bonding": 3, "is_polar": false, "nearest_neighbours_Å": {"Cu–Cu": 2.55, "Cu–Au": 2.58, "Ca–Au": 3.22}, "neighbours": {"Ca": "15 Au at 3.22 to 3.71 Å and 4 Cu (1 at 3.43 and 3 at 3.58 Å)", "Cu1": "4 Cu (1 at 2.55 and 3 at 2.85 Å), 9 Au (3 at 2.76 and 6 at 3.08 Å) and 1 Ca at 3.43 Å", "Cu2": "8 Au (4 at 2.58 and 4 at 2.70 Å), 2 Cu at 2.85 Å and 2 Ca at 3.58 Å [icosahedron]", "Au1": "4 Cu (2 at 2.70 and 2 at 3.08 Å), 6 Au (2 at 2.79, 2 at 2.80 and 2 at 2.85 Å) and 2 Ca at 3.22 Å", "Au2": "3 Cu (2 at 2.58 and 1 at 2.76 Å), 6 Au (2 at 2.79, 2 at 2.85 and 2 at 2.86 Å) and 3 Ca (1 at 3.33, 1 at 3.49 and 1 at 3.71 Å)"}, "lowest_mixture_of_other_formulas": [{"formula": "CaCu4Au8", "space_group": "I4/mmm", "share_of_atoms": 0.72, "formation_energy_eV_per_atom": -0.246, "structure_is_from": "OQMD"}, {"formula": "Ca2Au7", "space_group": "Cmcm", "share_of_atoms": 0.224, "formation_energy_eV_per_atom": -0.571, "structure_is_by_analogy": true}, {"formula": "Cu3Au", "space_group": "Pm-3m", "share_of_atoms": 0.055, "formation_energy_eV_per_atom": -0.041, "structure_is_from": "the Materials Project"}], "energy_above_that_mixture_meV_per_atom": 44}, "structure": {"cell": {"a": 9.215, "c": 13.81}, "sites": [["Ca", "6c", 0, 0, 0.3406], ["Cu", "6c", 0, 0, 0.0922], ["Cu", "9d", 0.5, 0, 0.5], ["Au", "18f", 0.3039, 0, 0], ["Au", "18h", 0.1554, 0.8446, 0.1797]], "relaxed_in": "r²SCAN", "before_relaxation": {"source": "a calculated one from the Alexandria database", "space_group": "R-3m", "cell": {"a": 9.293, "c": 14.097}, "sites": [["Ca", "6c", 0, 0, 0.3381], ["Cu", "6c", 0, 0, 0.0913], ["Cu", "9d", 0.5, 0, 0.5], ["Au", "18f", 0.3045, 0, 0], ["Au", "18h", 0.156, 0.844, 0.1795]]}}, "notes_on_the_results": {"notes": ["No lower state came from starting with parallel spins."]}, "run_times": {"relaxation_and_ground_state": ["The learned potential PET-MAD, first guess at the structure, which DFT may not use (19 atoms): 11 s on 4 vCPUs (AMD EPYC).", "Our DFT code, r²SCAN single point, 2 runs (19 atoms): 24 s (108 k-points, light settings) and 30 s (32 k-points, spin-polarised) on 4 vCPUs (Intel Xeon).", "Our DFT code, r²SCAN single point, 3 runs (19 atoms): from 9 s (108 k-points, spin-polarised, light settings) to 26 s (7×7×7 k-mesh) on 16 vCPUs, summing to 48 s.", "Our DFT code, r²SCAN relaxation, 2 runs (19 atoms): 26 s (112 k-points, 5 steps) and 34 s (7×7×7 k-mesh, 4 steps) on 16 vCPUs (Intel Xeon).", "Our DFT code, r²SCAN single point with band energies (19 atoms, 175 k-points, bands at 100 k-points): 29 s on 16 vCPUs (Intel Xeon).", "Our DFT code, r²SCAN single point with density of states (19 atoms, 4×4×4 k-mesh, 8×8×8 k-mesh for the density of states): 12 s on 16 vCPUs (Intel Xeon).", "Our DFT code, r²SCAN+SOC single point with density of states (19 atoms, 4×4×4 k-mesh, 8×8×8 k-mesh for the density of states): 94 s on 16 vCPUs (Intel Xeon).", "Together these used 69 vCPU-minutes."]}}